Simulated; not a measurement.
{"material": "amorphous Si₇₁La₁₉Sr₁₀ oxide", "nominal_atomic_percent": {"La": 6.77, "O": 64.35, "Si": 25.31, "Sr": 3.57}, "how_its_cells_were_made": "The learned potential PET-MAD-S 1.6 cooled 6 melts of about 100 atoms (starting temperature 3700 to 4400 K) at 81 to 96 K/ps, with its pressure corrected to DFT's, to 45% of their starting temperature, and then to 300 K in a few ps. VASP, in r²SCAN+rVV10 without spin, then relaxed each glass's atoms and volume at 0 K. Springs kept the hot anions from pairing. So fast a quench leaves more disorder than a real glass has, and the composition may really crystallise or unmix.", "cell": "Number 4 of 6. One cell's values scatter about the glass's.", "atoms_in_the_cell": {"La": 8, "O": 65, "Si": 25, "Sr": 3}, "structure": {"method": "A learned potential's quench, last relaxed in r²SCAN+rVV10 by our DFT code.", "cubic_cell_side_angstrom": 11.365, "positions_angstrom": {"La": [[6.11, 8.77, 0.44], [5.59, 4.39, 6.14], [6.76, 1.44, 11.1], [11.31, 2.25, 4.59], [9.61, 9.4, 10.87], [5.76, 5.15, 10.38], [6.81, 1.36, 3.71], [2.14, 9.22, 0.35]], "O": [[0.25, 8.55, 5.96], [9.41, 4.52, 8.05], [8.89, 0.37, 0.64], [2.84, 5.73, 3.04], [4.69, 2.73, 10.56], [1.02, 0.57, 8.42], [7.91, 5.14, 5.89], [3.89, 6.68, 8.46], [1.57, 8.72, 8.77], [0.15, 1.76, 10.39], [7.26, 10.25, 10.12], [2.92, 5.02, 0.47], [1.41, 6.4, 10.12], [10.42, 8.59, 3.61], [6.97, 5.28, 8.43], [7.54, 2.86, 7.45], [7.78, 0.6, 6.08], [4.77, 3.9, 8.33], [10.0, 6.52, 6.26], [2.4, 3.85, 9.54], [8.88, 10.85, 8.17], [5.06, 11.04, 3.78], [9.16, 1.27, 3.26], [6.51, 0.69, 8.42], [1.73, 2.29, 0.92], [2.75, 10.72, 7.01], [4.09, 9.3, 8.66], [5.13, 5.0, 1.76], [0.82, 6.51, 7.61], [11.22, 8.61, 1.03], [3.37, 1.62, 8.38], [10.51, 3.95, 5.85], [2.32, 11.31, 10.74], [10.53, 7.77, 9.39], [0.3, 10.79, 4.48], [7.06, 8.01, 2.38], [1.03, 6.21, 5.01], [9.39, 6.99, 1.75], [10.43, 2.47, 1.34], [1.8, 1.11, 3.25], [0.48, 6.57, 2.52], [7.22, 6.51, 0.31], [5.43, 7.19, 6.33], [7.73, 3.41, 10.04], [6.05, 3.59, 3.92], [3.52, 5.44, 6.11], [11.33, 10.48, 10.35], [9.5, 10.05, 5.69], [4.26, 9.59, 1.53], [5.6, 1.85, 6.0], [3.03, 8.21, 6.54], [0.41, 4.24, 11.17], [1.69, 1.87, 6.31], [6.72, 9.6, 7.41], [6.11, 7.66, 9.5], [0.81, 4.05, 3.43], [11.14, 0.06, 1.99], [6.23, 11.28, 1.51], [4.0, 7.8, 10.88], [1.89, 9.86, 2.55], [3.85, 0.85, 1.69], [3.43, 3.24, 2.56], [10.29, 1.17, 6.58], [7.58, 5.3, 2.63], [6.81, 2.89, 1.61]], "Si": [[7.8, 6.69, 1.83], [3.82, 2.96, 9.21], [0.64, 7.34, 9.0], [9.8, 1.0, 1.79], [2.73, 9.27, 7.76], [1.81, 4.91, 10.65], [10.75, 7.7, 2.26], [0.3, 2.71, 0.34], [6.76, 1.51, 7.02], [4.77, 10.96, 2.19], [7.27, 10.56, 8.53], [2.71, 1.88, 2.11], [3.53, 4.75, 1.98], [7.94, 4.0, 8.57], [6.42, 4.19, 2.48], [4.54, 7.88, 9.36], [2.27, 0.9, 7.42], [9.24, 0.0, 6.64], [0.99, 11.04, 3.01], [9.41, 4.97, 6.38], [1.26, 5.56, 3.54], [0.21, 6.93, 6.16], [0.95, 0.33, 10.03], [3.92, 6.79, 6.79], [10.8, 9.47, 4.9]], "Sr": [[7.62, 7.35, 7.4], [0.04, 2.93, 8.03], [5.06, 9.58, 5.67]]}}, "density": {"method": "The volume that VASP's r²SCAN+rVV10 gave after the learned potential's quench.", "known_error": "It was 4% from the measured density (root mean square) in 45 oxide glasses and dense films.", "g_per_cm3": 3.52}, "thermal_conductivity": {"method": "Calculated by the harmonic theory of Allen and Feldman, in r²SCAN+rVV10 without spin, by our plane-wave PAW DFT code. That relaxed the cell's atoms again at its volume, to 0.003 eV/Å, and found its force constants by perturbation theory, at 500 eV and Γ. They were interpolated to 4×4×4 wavevectors, with the long-ranged forces of the Born charges. A mode's diffusivity sums its couplings to the others by the heat flux, and we gave that sum's delta function a Gaussian's standard deviation of 1.3 meV, which is four spacings of the lower half of the modes. The modes have Bose–Einstein statistics, and the structure is frozen at every temperature. Anharmonicity, the long free paths of sound waves, any electrons' heat and a film's interfaces are left out.", "known_error": "It usually reads low, and it failed its check on films. For about 55 bulk oxide glasses at room temperature, it gave a median 0.8 of the measured value, and 0.65 to 1.1 for eight in ten. About a quarter of those were measured as diffusivities, which we multiplied by our own heat capacities. For 19 oxide and nitride films the median was 0.8 too, but that range was 0.5 to 1.6, and it predicted the changes between one laboratory's films no better than assuming none. In–Zn and In–Ga–Zn oxides read 0.45 to 0.75, and no oxide of Hf or Zr could be checked. Other temperatures are nearly unchecked, and the cold values can be much lower still, as Si₃N₄'s was at 100 K.", "cautions": ["Some of these results are doubtful; see the notes after them."], "at_300_k_w_per_m_k": 0.589, "along_x_y_and_z_at_300_k_w_per_m_k": [0.583, 0.695, 0.489], "by_temperature_w_per_m_k": {"100 K": 0.316, "150 K": 0.422, "200 K": 0.495, "250 K": 0.549, "300 K": 0.589, "400 K": 0.645, "500 K": 0.68, "600 K": 0.704}, "notes_on_the_results": {"cautions": ["In this cell, some interpolated modes away from Γ are imaginary, and are left out."]}}, "dielectric_response": {"method": "Perturbation theory in r²SCAN+rVV10 by our DFT code, on a shifted 2×2×2 mesh, with the ions' part from the harmonic modes at Γ. One soft mode can dominate that part in a cell.", "known_error": "These weren't themselves checked against measurements. In 356 oxide cells both constants were a median 2% above those of a method in VASP, whose static constant erred by about 25% against measured oxides. That one was 1.6 to 1.8 times too high for five of nine films with much La or Zr, and only 0.4 to 0.6 of the four highest measured constants, those of Nb₂O₅, SrTa₂O₆, LaLuO₃ and a bismuth borate.", "electronic_dielectric_constant": 2.71, "static_dielectric_constant": 8.51, "mean_born_charges_e": {"La": 3.84, "O": -1.81, "Si": 3.18, "Sr": 2.48}}, "run_times": ["r²SCAN+rVV10 relaxation, perturbation theory with a field and Allen–Feldman sums in our DFT code (101 atoms): 515 s on 16 vCPUs (AMD EPYC)."]}